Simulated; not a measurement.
{"formula": "Hf2NbRh", "space_group": "P4/mmm", "property": "optical response and colour of a metal", "method": {"name": "r²SCAN", "program": "dft", "known_error": "In our tests on 21 metals, its reflectance near 633 nm missed the measured one by 4 percentage points in the median, but by 19 to 28 in copper, TiN and AuAl₂, and in an earlier test by 38 in VN."}, "notes": ["The spectrum is that of independent particles, without local fields or spin–orbit coupling. The free electrons' damping isn't calculated, but taken as 0.1 eV. The transitions between bands are smeared by 0.1 eV, and their lifetimes, which would smooth peaks and dips, are left out.", "A reflectance is a flat surface's at normal incidence, and the colour is that of its mirror reflection in daylight. They and ε are means over polarisations. The film is free-standing and has that mean ε, and the sunlight is AM1.5G. The sphere is far smaller than the wavelength, and a value for a range is a mean over photon energy.", "The lowest plasmon is taken as the first energy at which ε₁ rises through zero with an ε₂ under 2, or under 5 if that zero is sharp. The strongest peak of energy loss can lie far higher. Over 8 eV ε₁ often grazes zero, so the plasmon can be many eV wide, and another zero could have counted. Its energy hasn't been tested against measurement."], "structure": {"cell": {"a": 4.757, "c": 3.226}, "sites": [["Hf", "2e", 0, 0.5, 0.5], ["Nb", "1a", 0, 0, 0], ["Rh", "1c", 0.5, 0.5, 0]], "relaxed_in": "r²SCAN", "starting_structure": "a calculated one from the Alexandria database"}, "values": {"unscreened_plasma_energy_of_free_electrons_eV": 5.47, "least_unscreened_plasma_energy_over_polarisations_eV": 5.08, "polarisation_of_plasmon_and_onset": "along c", "lowest_plasmon_eV": 13.14, "interband_onset_eV": null, "reflectance_percent": {"450 nm": 53, "550 nm": 60, "633 nm": 60, "650 nm": 61}, "permittivity_at_633_nm": {"ε1": -5.7, "ε2": 21}, "interband_ε2": {"0.5 eV": 74, "0.75 eV": 60, "1 eV": 46, "1.25 eV": 38, "1.5 eV": 32, "2 eV": 20, "3 eV": 14, "5 eV": 12}, "plasmonic_quality_−ε1/ε2_at_633_nm": 0.27, "colour_CIELAB": {"L*": 81, "a*": -1, "b*": 5, "C*": 5}, "sunlight_absorbed_by_an_opaque_piece_percent": 35, "daylight_through_a_10_nm_film_percent": 22, "width_of_hyperbolic_range_eV": 0.0, "absorption_of_a_small_sphere_in_water_um2_per_um3": {"400 to 700 nm": 15, "700 to 1350 nm": 3.9}, "mean_interband_ε2_from_800_to_2500_nm": 49}, "ground_state": {"method": "r²SCAN", "program": "dft", "energy_above_hull_meV_per_atom": 95, "magnetic_order": "none"}, "notes_on_the_results": {"notes": ["The free electrons' plasma energy is 5.47 eV (5.1 across c and 6.2 along c). The plasmon is given for light polarised along c, where the crystal conducts best. That polarisation's ε₁ first rises through zero at 4.43 eV, but with an ε₂ of 8.9 that is too damped to count as a plasmon. The lowest zero that is sharp, or has little loss, is the plasmon at 13.14 eV.", "For light polarised along c, the ε₂ of the transitions between bands is already over 1 at 0.3 eV, the lowest energy that is looked at, so no onset is given. A clear window, in which it stays under 1 just above the plasmon, is looked for only where the plasmon lies under 5 eV.", "At 633 nm, depending on the polarisation, it reflects 57% across c and 65% along c, a contrast of 8 points.", "The absorption of a small sphere of it in water has no strong, clear peak between 0.5 and 5 eV, but rises to 43 μm² per μm³ by 5 eV. The sphere's plasmon needs ε₁ near −3.5 and a small ε₂.", "From 3.72 eV to 4.43 eV, ε₁ is negative for one polarisation and positive for another, and that is the widest of several such stretches. But to count as hyperbolic it has to be larger in size than ε₂ in both, and no such range is 0.05 eV wide. Within that stretch it comes nearest at 4.29 eV, where ε is 1.7 + 13i across c and −1.2 + 8.4i along c."]}, "run_times": {"this_property": ["r²SCAN single point with independent-particle optics (4 atoms, 784 k-points, 392-point k-mesh for the optics, 85 bands, k·p interpolation between the k-points): 73 s on 4 vCPUs (Intel Xeon)."]}}